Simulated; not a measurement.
{"formula": "PbS", "space_group": "Fm-3m", "property": "point defect", "of": {"defect": "La on Pb's site"}, "method": {"name": "r²SCAN+rVV10 supercell at one k-point, searched from several starting structures in PBEsol, corrected for its size, and set against HSE06's band edges, with the energies of the states that are stable or nearly so from a larger supercell of 128 atoms", "program": "VASP 6.6.1, with our DFT code for the band edges and the permittivity, and pydefect 0.10.1 for the correction", "known_error": "Twenty donors' levels were 0.15 eV from measured ones on average, but the seven deeper than 0.1 eV were 0.4 off and the worst 1.4; formation energies were 0.5 eV off for Schottky and Frenkel pairs, nearly all in halides, and a like calculation of neutral oxygen vacancies was 0.8 eV off; those tests had no larger supercell."}, "notes": ["Charges from +1 to −1 were calculated, in a supercell of 54 atoms whose images lie 12.6 Å apart. There, at one mean-value k-point, away from Γ, VASP relaxed seven defect structures with PBEsol, and then, with r²SCAN+rVV10, the best at each charge that the defect held. A relaxation stops, often at its first step in the second functional, once it is predicted to gain under 4 meV more in the first or 8 meV in the second, and that gain is counted. One that runs out of steps may have up to 50 meV left. The size correction (after Kumagai and Oba) uses a static permittivity of over 200.", "Where La has a partly filled d or f shell, its levels are less sure, since r²SCAN misplaces such a shell.", "A DX centre isn't ruled out, since the search has missed that deep state of charge −1 in other such donors. Only the nearest neighbours are listed, so longer bonds may be left out.", "The remaining notes are on the crystal's structure and ground state.", "The ground state's two gaps alone don't show whether spin–orbit coupling has inverted the bands.", "Without spin–orbit coupling, the gap in r²SCAN+rVV10 of a compound of Pb, Bi or Po can be far wider than the real one, as it is in PbTe and Bi₂Te₃.", "With spin–orbit coupling a gap in r²SCAN+rVV10 is usually too narrow, unless the bands are inverted, so it needn't be nearer the real one than the gap without."], "structure": {"cell": {"a": 5.941}, "sites": [["Pb", "4a", 0, 0, 0], ["S", "4b", 0.5, 0.5, 0.5]], "relaxed_in": "r²SCAN+rVV10", "starting_structure": "a measured one from the Crystallography Open Database"}, "values": {"host_band_gap_eV": 0.81, "stable_charges": [1, 0], "further_charges_may_be_stable": true, "transition_levels": [{"charges": "+1/0", "above_valence_band_eV": 0.8, "below_conduction_band_eV": 0.0, "kind": "shallow donor"}], "formation_energy_with_fermi_level_at_valence_band_top_eV": {"+1": -0.48, "0": 0.32}, "formation_energy_with_fermi_level_in_mid_gap_eV": -0.08, "growth_for_these_energies": {"favours_the_defect": "most", "chemical_potentials_from_elements_at_0_K_eV": {"La": -4.33, "Pb": 0.0}, "in_equilibrium_with": ["elemental Pb", "solid La₂S₃ from the Materials Project"]}}, "ground_state": {"method": "r²SCAN+rVV10", "program": "our DFT code", "energy_above_hull_meV_per_atom": 0, "magnetic_order": "none"}, "notes_on_the_results": {"notes": ["Aligned by the mean electrostatic potential, HSE06's valence-band top lies 0.16 eV below r²SCAN+rVV10's, and its conduction-band bottom 0.06 eV above r²SCAN+rVV10's, whose gap is 0.59 eV with the supercell's settings. These values leave out spin–orbit coupling, which narrows the ground state's gap by 0.48 eV. Unless it is said below, a deep level stays put while those edges move, so its depth changes by that edge's shift.", "With r²SCAN+rVV10, VASP also relaxed the states that are stable or nearly so in a larger supercell, of 128 atoms whose images lie 16.8 Å apart, and corrected them likewise. That changed their energies by +0.16 eV at +1. The results include those changes, while the structures and any other state's energy are the first cell's. Counting from the valence-band top, the first cell alone gave (+1/0) shallow, under 0.01 eV from the conduction-band bottom by a hydrogen-like model. A still larger cell might move the formation energy by up to as much again, either way.", "The level (+1/0) is shallow: no deeper state of its electron was found by a search that began in PBEsol, and a hydrogen-like model with a calculated band mass of 0.19 free-electron masses binds it by under 0.01 eV.", "At a charge of +1, it has 6 S at 2.89 Å, where Pb had 6 S at 2.97 Å.", "With the Fermi level less than 0.48 eV above the valence-band top its energy is below zero, so it would form until it had pushed the Fermi level back."]}, "run_times": {"this_property": ["Our DFT code, r²SCAN single point, 2 runs (2 atoms): 3 s (6×6×6 k-mesh) and 3 s (9×9×9 k-mesh) on 4 vCPUs.", "Our DFT code, r²SCAN single point with band energies, 3 runs (2 atoms): from 2 s (432 k-points, bands at 12 k-points) to 4 s (7×7×7 k-mesh, bands at 4 k-points) on 4 vCPUs (AMD EPYC), summing to 10 s.", "Our DFT code, HSE06 single point with band energies (2 atoms, 7×7×7 k-mesh, bands at 1 k-point): 10 s on 16 vCPUs (AMD EPYC).", "Our DFT code, r²SCAN DFPT Γ-point phonons, permittivity and Born charges with their ground state (2 atoms, 9×9×9 k-mesh, 9×9×9 k-mesh for the density and further k-points of its own for the field's response): 24 s on 4 vCPUs (AMD EPYC).", "Our DFT code, r²SCAN DFPT Γ-point phonons with their ground state (2 atoms, 14×14×14 k-mesh): 8 s on 16 vCPUs (AMD EPYC).", "pydefect, finite-size charge corrections, 7 runs: 1 to 3 s each on 4 vCPUs, summing to 10 s.", "Its runs, timed or not, include those on the perfect crystal, and any on an element, but not those behind its hull of competing phases."]}}